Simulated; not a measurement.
{"step": "Si–H → bare Si + H on a nearby anion", "site": "a dangling bond on Si, backed by three Si (a model of the Pb1 centre)", "place": "1.0 Å into the Si from interface 2, Si(001) under Si₄O₅N₂", "stack": "Si₄O₅N₂ on Si(001)", "series": ["the step X–H → bare X + H on a nearby anion (X is the site's own atom), at the dangling bonds in a stack of Si₄O₅N₂ on Si(001)"], "model": "The clean cell has 236 atoms and is 11.5 × 11.5 Å in the plane. It repeats 18 Å of Si and 11 Å of amorphous Si₄O₅N₂, with no vacuum. In the plane the Si has r²SCAN's lattice constant (a = 5.444 Å). The film is one small, fully bonded network of about 2.4 g/cm³, which stands in for the glass. The channel's atoms with one, two and three bonds to O or N number 4, 4 and 1 at interface 1, and 4, 5 and 3 at interface 2. The cell is one of 48 networks that were annealed by switching bonds under a model of springs, with six H atoms on chosen sorts of site. The learned potential PET-MAD relaxed the lowest, and r²SCAN chose among eight for a low energy, a clean gap, a small field in the channel and a usual density. The cell was aged until 47 anneals and pushes with PET-MAD proposed nothing that r²SCAN put 0.01 eV lower. r²SCAN then relaxed its atoms and its period. A real interface has many local structures, and this is only one.", "method": "Plane-wave PAW DFT in our DFT code, with waves that fade out about a cutoff of 510 eV and end at 561, the one k-point (¼, ¼, ¼) and 0.01 eV of Gaussian smearing. A model of springs sketched routes for this step, with its possible partners and the sides from which they meet. A learned potential followed those, and proposed 2 routes. The meta-GGA r²SCAN took a single point at each one's top, and relaxed the ends of each, with all atoms free in a fixed lattice. It ran a climbing-image nudged elastic band of five inner images on 1 of them. The screened hybrid HSE06 then relaxed that route's ends and band again. The values in the double range-separated hybrid HISS are single points on HSE06's structures. The values in the GGA RPBE are single points on r²SCAN's structures. The periodic images of each stage's fitted dipole are removed by this study's own model of layered dielectrics. Every functional's start, top and end were solved with a search for lower electronic states. This is one step at one site of one model, and another mechanism can be lower. The energies have no vibrations, tunnelling or temperature.", "known_errors": "Against 10 measured activation energies of H₂'s reaction with dangling bonds and of the H's loss, with zero-point terms, HSE06 was 0.35 eV off on average (16% of their size). That missed our marks, but beat predicting no change between like cases. The others' mean misses were: HISS 0.36 eV (17%), r²SCAN 0.39 eV (18%). At the Si and Ge of a channel, its barriers counted from H₂ in the gas were on average 0.33 eV too low (21%), and its energies to free an H atom 0.48 eV too high (18%). Some of the measured barriers count from H₂ dissolved in the oxide, which could move that first error by 0.1 eV (6%) either way. Those are all in Si, SiGe, SiC or SiO₂, and no other material's, passivant's or step's energy was checked. In 162 cases drawn at random, a wider search from another seed found a top over 0.1 eV lower in r²SCAN for 11, by up to 1.05 eV (65% of its barrier). In 124 cases, VASP's r²SCAN barrier on the same structures differed by 0.01 eV on average (0.9%).", "notes": ["In r²SCAN the end lies under 0.03 eV below the top, and so is hardly a minimum."], "conventions": "The reaction energy is the end's less the start's. Each is this route's own local minimum, with the reactants or the products side by side, and their lowest form can lie well under it. Atoms keep their numbers in the clean stack, but for added ones and the site's own H, which follow those, and z runs across the layers. Each near atom is given in one periodic image, so a bond may cross the cell's edge. An IAO charge is an atom's charge in our DFT code's intrinsic atomic orbitals.", "bonds_in_HSE06": {"broken": ["Si2–H237"], "formed": ["N133–H237"]}, "barrier_eV": {"HSE06": 1.93, "HISS": 2.18, "r²SCAN": 1.91, "RPBE": 1.69}, "reverse_barrier_eV": {"HSE06": 0.05, "HISS": 0.08, "r²SCAN": 0.01, "RPBE": 0.01}, "reaction_energy_eV": {"HSE06": 1.88, "HISS": 2.1, "r²SCAN": 1.9, "RPBE": 1.68}, "agreement_of_the_functionals": {"spread_of_the_barrier": "0.49 eV, or 25% of HSE06's barrier", "all_give_the_reaction_energy_one_sign": true}, "paths": {"HSE06": {"distance_along_it_angstrom": [0.0, 0.43, 0.84, 1.24, 1.69, 2.13, 2.48], "uncorrected_energy_eV": [0.0, 0.04, 0.18, 0.45, 1.18, 1.94, 1.9], "lengths_angstrom": {"Si2–H237": [1.47, 1.47, 1.47, 1.48, 1.6, 2.02, 2.3], "N133–H237": [2.84, 2.65, 2.4, 2.15, 1.74, 1.22, 1.08]}}, "r²SCAN": {"distance_along_it_angstrom": [0.0, 0.37, 0.87, 1.26, 1.74, 2.17, 2.32], "uncorrected_energy_eV": [0.0, 0.03, 0.2, 0.48, 1.3, 1.92, 1.92], "lengths_angstrom": {"Si2–H237": [1.47, 1.47, 1.47, 1.48, 1.65, 2.09, 2.21], "N133–H237": [2.82, 2.66, 2.37, 2.13, 1.66, 1.18, 1.11]}}}, "hydrogen's_vibrations_in_r²SCAN": {"moving_atoms_with_all_others_held": ["H237"], "harmonic_modes_per_cm": {"start": [593, 731, 2265], "top": [407, 1244, 1419], "end": [963, 1238, 1946]}, "note": "The top's unstable mode needs atoms that are held here, so it isn't among these, and the top's zero-point term keeps a mode too many.", "zero_point_energy_to_add_eV": {"barrier": {"H": -0.032, "D": -0.023}, "reverse_barrier": {"H": -0.067, "D": -0.047}, "reaction_energy": {"H": 0.035, "D": 0.025}}}, "rates": {"about": "Estimates as (kT/h) exp(−barrier/kT), with any zero-point term above, and with no entropy or tunnelling. They are for atoms that already lie as at that end, so the supply of a reactant isn't in them. A barrier under 0.15 eV has none, nor has a path with no top between its ends, or an end that is held or that lies over a dip. The isotope ratio is from the harmonic partition functions of the modes above. An error of 0.1 eV is a factor of 18 at 125 °C, and of 6 at 400 °C.", "forward at 125 °C": {"log10_per_second": {"HSE06": -11.1, "HISS": -14.3, "r²SCAN": -10.9, "RPBE": -8.1}, "spread_in_decades": 6.2, "rate_over_that_with_D_for_every_moving_H": 1.3}, "forward at 400 °C": {"log10_per_second": {"HSE06": -1.1, "HISS": -2.9, "r²SCAN": -0.9, "RPBE": 0.7}, "spread_in_decades": 3.6, "rate_over_that_with_D_for_every_moving_H": 1.2}}, "electrons_in_HSE06": {"gap of Si, eV": 1.13, "start": {"iao_charges": {"H237": -0.07, "Si2": 0.04, "N133": -1.16}}, "top": {"iao_charges": {"H237": 0.22, "Si2": -0.34, "N133": -1.01}, "localised orbitals over the valence edge of Si": [{"eV": -0.11, "spin": "both", "filling": 1.0, "largest_shares": {"Si2": 0.22, "H237": 0.1, "Si11": 0.07, "Si23": 0.04}}]}, "end": {"iao_charges": {"H237": 0.29, "Si2": -0.41, "N133": -0.98}, "localised orbitals over the valence edge of Si": [{"eV": 0.15, "spin": "both", "filling": 1.0, "largest_shares": {"Si2": 0.34, "H237": 0.08, "Si11": 0.07}}]}}, "ends_in_HSE06": {"start": [{"atom": "H237", "bonds_angstrom": {"Si2": 1.471}}, {"atom": "Si2", "bonds_angstrom": {"H237": 1.471, "Si3": 2.328, "Si10": 2.329, "Si11": 2.342}, "bond_angles_degrees": [101.9, 104.5, 107.4, 110.2, 114.0, 117.5]}, {"atom": "N133", "bonds_angstrom": {"Si172": 1.716, "Si168": 1.722, "Si159": 1.726}, "bond_angles_degrees": [117.8, 120.2, 120.9]}], "end": [{"atom": "H237", "bonds_angstrom": {"N133": 1.081}}, {"atom": "Si2", "bonds_angstrom": {"Si3": 2.314, "Si11": 2.353, "Si10": 2.359}, "bond_angles_degrees": [99.2, 99.5, 104.7]}, {"atom": "N133", "bonds_angstrom": {"H237": 1.081, "Si172": 1.822, "Si168": 1.822, "Si159": 1.828}, "bond_angles_degrees": [93.5, 97.0, 107.2, 114.7, 118.6, 119.3]}]}, "near_atoms_in_HSE06_angstrom": {"start": {"H237": [0.47, 1.48, 0.42], "N133": [-0.75, -0.57, -1.12], "Si2": [0.98, 1.25, 1.78], "Si172": [-1.83, 0.7, -0.7], "Si159": [0.59, -0.27, -2.16], "O233": [-1.92, 0.95, 0.9], "Si168": [-1.15, -2.2, -0.78], "O208": [1.06, 1.26, -1.91], "O228": [1.73, -1.34, -1.74], "O214": [-1.4, 2.1, -1.4], "O225": [-0.04, -2.97, 0.1], "Si11": [0.51, -0.81, 2.78], "O201": [-2.42, -2.23, 0.18], "Si1": [0.91, -2.77, 1.4], "N123": [-3.42, 0.36, -1.19], "Si3": [3.28, 1.21, 1.42], "N143": [0.1, -0.35, -3.82], "O210": [-1.28, -3.05, -2.14], "O121": [3.86, -0.3, 1.35], "Si10": [0.53, 3.09, 3.13], "O232": [3.62, 2.09, 0.12], "O195": [2.21, 3.55, -1.46], "O235": [-2.66, -0.27, -3.68]}, "top, those over 0.1 Å from the start": {"H237": [0.0, 0.0, 0.0], "N133": [-0.64, -0.46, -0.93], "Si2": [0.87, 1.05, 1.49], "Si172": [-1.9, 0.8, -0.69], "O233": [-1.99, 1.05, 0.89], "Si3": [3.19, 1.15, 1.38], "O210": [-1.31, -2.91, -2.12], "Si10": [0.51, 2.9, 2.95]}, "end, those over 0.1 Å from the start": {"H237": [-0.08, -0.21, -0.09], "N133": [-0.66, -0.5, -0.95], "Si2": [0.88, 1.14, 1.5], "Si172": [-1.91, 0.8, -0.69], "O210": [-1.3, -2.94, -2.14], "Si10": [0.53, 2.93, 2.99]}}, "other_routes_in_r²SCAN": ["Its end relaxed to the start's bonds, or most of the way."], "run_times": ["r²SCAN relaxation in our DFT code (236 atoms): 60 s on 16 vCPUs (AMD EPYC).", "r²SCAN single point with a search for lower states in our DFT code, 4 runs (236 atoms): 89 to 203 s each on 16 vCPUs (AMD EPYC, Intel Xeon).", "sketches of the reaction's routes from a model of springs: 3 s on 2 vCPUs (Intel Xeon).", "searches for saddles and their ends with a learned potential, and not DFT (236 atoms): 6 s on one shared H100.", "r²SCAN single point in our DFT code, 2 runs (236 atoms): 50 to 71 s each on 16 vCPUs (AMD EPYC, Intel Xeon).", "r²SCAN relaxation of a reaction's end in our DFT code, 4 runs (236 atoms): 45 to 172 s each on 16 vCPUs (AMD EPYC, Intel Xeon).", "r²SCAN elastic band in our DFT code (236 atoms): 805 s on 16 vCPUs (Intel Xeon).", "HSE06 relaxation in our DFT code (236 atoms): 245 s on 16 vCPUs (AMD EPYC).", "HSE06 single point with a search for lower states in our DFT code (236 atoms): 29 s on one H200.", "HSE06 relaxation of a reaction's end in our DFT code, 2 runs (236 atoms): 193 to 309 s each on 16 vCPUs (AMD EPYC, Intel Xeon).", "HSE06 elastic band in our DFT code (236 atoms): 65 s on one H100.", "HSE06 single point with a search for lower states in our DFT code, 2 runs (236 atoms): 475 to 1,740 s each on 32 vCPUs (AMD EPYC, Intel Xeon).", "HSE06 single point with a search for lower states in our DFT code (236 atoms): 35 s on one H100.", "HISS single point with a search for lower states in our DFT code (236 atoms): 403 s on 32 vCPUs (AMD EPYC).", "HISS single point with a search for lower states in our DFT code (236 atoms): 48 s on one H200.", "HISS single point with a search for lower states in our DFT code, 2 runs (236 atoms): 51 to 65 s each on one H100.", "RPBE single point with a search for lower states in our DFT code, 4 runs (236 atoms): 69 to 225 s each on 16 vCPUs (AMD EPYC, Intel Xeon).", "r²SCAN displacements of hydrogen in our DFT code, 3 runs (236 atoms): 110 to 195 s each on 16 vCPUs (AMD EPYC)."]}